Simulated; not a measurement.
{"formula": "Sc3Cr2Mn7", "space_group": "C2", "property": "Bader charges", "method": {"name": "r²SCAN, with Bader's analysis of the density", "program": "our DFT code", "known_error": "In our tests on over 100 crystals, our DFT code's and VASP's mean charges of an element differed by 0.01 e in the median, and by about 0.3 e at most, in perchlorates, where our DFT code's match a calculation with all the electrons."}, "notes": ["Sites are numbered by element in the order of the structure's list, and are given only where an element's atoms differ by 0.05 e or more.", "A Bader charge is not an oxidation state: in a salt it's usually smaller, and in an alloy it also counts how the atoms share the space.", "Our own script averages the atoms' charges, and gives any maximum of the density on a bond between two like atoms of a non-metal or metalloid to those atoms.", "Electrons between the atoms, as in an electride, count as an atom's unless the density has a maximum there.", "The remaining notes are on the crystal's structure and ground state.", "r²SCAN puts the magnetic metals Cr, Fe and Co too low in energy beside many of their compounds, so one that has been made can seem unstable, most of all where that element is among its competing phases.", "A non-collinear magnetic order, of which none was calculated, may be lower.", "r²SCAN can give a metal moments that are too large, or that the real one lacks, and can choose the wrong order.", "r²SCAN's large moments on Mn made several metals' volumes over 5% too large in our tests."], "values": {"mean_charges_e": {"Sc": 1.47, "Cr": -0.18, "Mn": -0.58}, "charges_of_unlike_sites_e": {"Sc1": 1.53, "Sc2": 1.44, "Mn1": -0.71, "Mn2": -0.59, "Mn3": -0.54, "Mn4": -0.54}, "mean_basin_volumes_Å3": {"Sc": 12.5, "Cr": 16.8, "Mn": 18.8}}, "structure": {"cell": {"a": 9.14, "b": 5.245, "c": 8.983, "beta": 109.54}, "sites": [["Sc", "2a", 0, 0, 0], ["Sc", "4c", 0.1439, 0.972, 0.4304], ["Cr", "4c", 0.166, 0.5234, 0.9976], ["Mn", "2b", 0, 0.4943, 0.5], ["Mn", "4c", 0.0791, 0.4559, 0.2431], ["Mn", "4c", 0.1599, 0.2069, 0.749], ["Mn", "4c", 0.1781, 0.7188, 0.7468]], "relaxed_in": "r²SCAN", "starting_structure": "a calculated one from the Alexandria database"}, "ground_state": {"method": "r²SCAN", "program": "our DFT code", "energy_above_hull_meV_per_atom": 72, "magnetic_order": "antiferromagnetic"}, "notes_on_the_results": {"notes": ["The remaining notes are on the crystal's structure and ground state.", "The crystal's relaxation began in space group R-3m with 12 atoms in the primitive cell, and didn't keep that symmetry."]}, "run_times": {"this_property": ["Our DFT code, r²SCAN single point with Bader charges (24 atoms, 240 k-points, spin-polarised): 10 min on 16 vCPUs (Intel Xeon)."]}}